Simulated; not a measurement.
{"formula": "Y4Ga2O9", "space_group": "P2_1/c", "property": "point defect", "of": {"defect": "interstitial O"}, "method": {"name": "r²SCAN supercell at one k-point, searched from several starting structures in PBEsol, relaxed in VASP, given its energies by single points in our DFT code, corrected for its size, and set against HSE06's band edges", "program": "VASP 6.6.1 for the supercells' structures, with our DFT code for their energies, our DFT code for the band edges and the permittivity, and pydefect 0.10.1 for the correction", "known_error": "This sort of defect wasn't checked systematically, but donors' levels deeper than 0.1 eV were 0.4 eV from measured ones on average, and anion vacancies' 0.6 eV; formation energies were 0.5 eV off for Schottky and Frenkel pairs, nearly all in halides, and a like calculation of neutral oxygen vacancies was 0.8 eV off. All those tests but the oxygen vacancies' had VASP's energies for the supercells, and not our DFT code's. The cells weren't relaxed again in our DFT code, which would usually change the energies only slightly. A capture's relaxation and emission peak are more sensitive to that."}, "notes": ["Charges from +4 to −2 were calculated, in a supercell of 120 atoms whose images lie 11.4 Å apart. There, at one mean-value k-point, away from Γ, VASP relaxed 24 defect structures with PBEsol, and then, with r²SCAN, the best at each charge that the defect held. A relaxation stops, often at its first step in the second functional, once it is predicted to gain under 4 meV more in the first or 8 meV in the second, and that gain is counted. One that runs out of steps may have up to 50 meV left. The size correction (after Kumagai and Oba) uses a static permittivity of 12.8 to 14.7 by axis.", "The remaining notes are on the crystal's structure and ground state.", "The gap in r²SCAN is typically 20 to 30% too narrow, by our tests."], "caution": "Some of these results are doubtful; see the notes after them.", "structure": {"cell": {"a": 7.359, "b": 10.535, "c": 11.307, "beta": 107.87}, "sites": [["Y", "4e", 0.0841, 0.115, 0.4095], ["Y", "4e", 0.236, 0.6183, 0.7201], ["Y", "4e", 0.2741, 0.1001, 0.7995], ["Y", "4e", 0.4079, 0.6309, 0.058], ["Ga", "4e", 0.0851, 0.6729, 0.3914], ["Ga", "4e", 0.4463, 0.1678, 0.1209], ["O", "4e", 0.0251, 0.5149, 0.3266], ["O", "4e", 0.0351, 0.2345, 0.7478], ["O", "4e", 0.1179, 0.7393, 0.5455], ["O", "4e", 0.1882, 0.0058, 0.6052], ["O", "4e", 0.3136, 0.2356, 0.9719], ["O", "4e", 0.3213, 0.7315, 0.387], ["O", "4e", 0.3342, 0.0009, 0.3915], ["O", "4e", 0.4333, -0.0018, 0.141], ["O", "4e", 0.4783, 0.2467, 0.7688]], "relaxed_in": "r²SCAN", "starting_structure": "a calculated one from the Materials Project"}, "values": {"host_band_gap_eV": 5.34, "stable_charges": [1, 0, -2], "transition_levels": [{"charges": "+1/0", "above_valence_band_eV": 0.94, "below_conduction_band_eV": 4.39}, {"charges": "0/-2", "above_valence_band_eV": 2.48, "below_conduction_band_eV": 2.86}], "formation_energy_with_fermi_level_at_valence_band_top_eV": {"+3": 0.9, "+2": 0.48, "+1": 0.44, "0": 1.39, "-1": 4.42, "-2": 6.35}, "formation_energy_with_fermi_level_in_mid_gap_eV": 1.01, "growth_for_these_energies": {"favours_the_defect": "most", "chemical_potentials_from_elements_at_0_K_eV": {"O": -1.1}, "in_equilibrium_with": ["the phases into which the crystal would decompose, in its place", "O₂ gas at 1000 K and 1 bar"]}, "opposite_growth": {"chemical_potentials_from_elements_at_0_K_eV": {"O": -3.65}, "in_equilibrium_with": ["the phases into which the crystal would decompose, in its place", "elemental Ga", "solid Y₂O₃ from the Materials Project", "solid Y₃Ga₅O₁₂ from the Materials Project"], "adds_to_formation_energy_eV": 2.55}, "unpaired_electrons": {"+1": 1, "0": 0, "-2": 0}, "capture_of_a_carrier": {"charge_before": 1, "captures": "electron", "zero_phonon_line_eV": 4.39, "relaxation_energy_eV": 1.34, "mean_phonon_energy_meV": 78, "huang_rhys_factor": 17.3, "classical_barrier_to_nonradiative_capture_eV": 1.73, "emission_peak_if_radiative_eV": 3.05, "emission_width_at_300_K_eV": 0.8}}, "ground_state": {"method": "r²SCAN", "program": "our DFT code", "energy_above_hull_meV_per_atom": 29, "magnetic_order": "none"}, "notes_on_the_results": {"notes": ["Aligned by the mean electrostatic potential, HSE06's valence-band top lies 0.76 eV below r²SCAN's, and its conduction-band bottom 0.31 eV above r²SCAN's, whose gap is 4.26 eV with the supercell's settings. Unless it is said below, a deep level stays put while those edges move, so its depth changes by that edge's shift.", "The formation energies and levels are from single points in our DFT code with r²SCAN, at the same k-point, on the structures that VASP relaxed: the perfect cell's and the defect's at charges of +3, +2, +1, 0, −1 and −2. The elements' energies are our DFT code's too, as the chemical potentials are. The structures, the spins, the orbitals that decide which states count and the relaxation that follows a capture are VASP's. So are r²SCAN's own gap and band edges above, and the energy by which the perfect crystal traps a carrier, which therefore compares only roughly with the energies here.", "The level (0/−2) takes more than one electron at once (negative U), and there the charge −1 lies 0.55 eV higher.", "At a charge of −2, it has 2 Ga at 1.94 Å and 1 Y at 2.27 Å, and one O atom has moved 0.8 Å away from it. At a charge of 0, it has 1 O at 1.52 Å, and one O atom has moved 0.7 Å away from it. At a charge of +1, with one unpaired electron and 71% of the atoms' spin on two O, it has 1 O at 1.37 Å.", "At a charge of +2 it or the atoms near it can rearrange, but the best such structure that was found misses being stable by 0.03 eV where it comes nearest: it has 2 O at 1.48 Å, and one O atom has moved 0.9 Å towards it.", "These energies put the crystal 29 meV per atom above its competing phases of other formulas, which is within the functional's error, so it is taken as level with them, which narrows the chemical potentials' range or fixes them. From its element at 0 K, whatever else that would form, it costs 1.10 eV less.", "At a charge of +1 the defect can capture an electron from the conduction-band bottom, which frees 4.39 eV. The atoms then move, by 3.1 amu^½ Å in mass-weighted distance, and give 1.34 eV to phonons, so the emission peaks at 3.05 eV. Of that relaxation, 0.34 eV is the correction for the cell's size, mostly for the ions' polarisation beyond it. The motion and its forces are only those within the cell. By the forces that set off that motion, the phonons' mean energy is 78 meV, and so the Huang–Rhys factor is 17. That makes the band 0.76 eV wide at half its height in the cold, and 0.80 eV at 300 K. The two states' parabolas cross 1.7 eV up, which is the classical barrier to capture without light. Any error in HSE06's gap passes into these energies. Stiff modes rule the phonons' mean energy, so the Huang–Rhys factor is a lower bound. The electron is taken from its band's edge, though by this method it first traps itself in this crystal, by 0.65 eV, which would lower the zero-phonon line by as much. In our tests in GaN, this method's emission peaks were 0.15 to 0.9 eV too low.", "O₂ is taken as no richer than at 1000 K and 1 bar, and all else is at 0 K. With the Fermi level less than 2.16 eV below the conduction-band bottom its energy is below zero, so it would form until it had pushed the Fermi level back.", "At a charge of +3, where it isn't stable, the last carriers may be the band's own, which only so small a cell holds near the defect. By this method, the last hole at a charge of +1 is bound hardly more deeply, if at all, than one that traps itself in the perfect crystal, which gains 0.83 eV with its self-interaction avoided. So it may belong or pass to the host, and that charge may not be stable. Each charge's spin was chosen at a k-point that splits degenerate levels, and in PBEsol unless another came close there, so a higher one may be the true one. Only its likeliest places were calculated, so a lower one may have been missed. Only the nearest neighbours are listed, so longer bonds may be left out. HSE06 often makes so wide a gap too narrow, by a few tenths of an eV or, in the widest, by over 2 eV, so levels may lie further from one edge or both than is given, and one just inside the true gap may be missed. The edges' error also passes into the formation energies of charged states, and of those with a shallow or localised carrier."]}, "run_times": {"this_property": ["Our DFT code, r²SCAN single point (60 atoms, 12 k-points): 13 s on 16 vCPUs (Intel Xeon).", "Our DFT code, HSE06 single point with band energies (60 atoms, 6 k-points, bands at 1 k-point): 2.7 min on 32 vCPUs (Intel Xeon).", "Our DFT code, r²SCAN single point with band energies (60 atoms, 24 k-points, bands at 4 k-points): 22 s on 16 vCPUs (Intel Xeon).", "Our DFT code, r²SCAN DFPT Γ-point phonons, permittivity and Born charges with their ground state (60 atoms, 12 k-points, further k-points of its own for the field's response): 8.4 min on 16 vCPUs (Intel Xeon).", "pydefect, finite-size charge corrections, 25 runs: 2 to 4 s each on 4 vCPUs, summing to 68 s.", "Our DFT code, r²SCAN single point, 7 runs (1 k-point): from 83 s (121 atoms, charged cell) to 5.5 min (121 atoms, spin-polarised, charged cell) on 4 vCPUs (Intel Xeon), summing to 23 min.", "Its runs, timed or not, include those on the perfect crystal, and any on an element, but not those behind its hull of competing phases."]}}